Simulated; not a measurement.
{"formula": "Ca2NiTiO6", "space_group": "R-3", "property": "electric field gradients and quadrupole couplings", "method": {"name": "r²SCAN+U (U = 2.4 eV on Ni and 1.4 eV on Ti)", "program": "our DFT code", "known_error": "In our tests on 74 crystals, none a known magnet or with a U, 83 quadrupole couplings lay typically 10% from the measured ones, but small ones can be far off, and in four salts with nearly degenerate d orbitals Fe's Mössbauer splittings were mostly 1.6 to 3 times too large."}, "notes": ["The gradients are for atoms at rest. Vzz is the tensor's principal value of largest size. A coupling is the size of eQVzz/h, for the isotope's tabulated quadrupole moment Q (Stone, IAEA, INDC(NDS)-0833, 2021).", "The gradient at Ni is less sure than the known error says. In our repeats of gradients over 0.3 × 10²¹ V/m² that passed our other checks, our DFT code's and VASP's sizes differed by over a quarter at 17 of 48 sites of Ni and 12 of 44 of Ir, against 4% of all others.", "The remaining notes are on the crystal's structure and ground state.", "In a compound of low-spin Fe, Co or Ni without moments, the gap in r²SCAN+U can be too wide as well as too narrow."], "values": {"sites": {"Ca": {"Vzz_1e21_V_per_m2": 2.22, "asymmetry": 0.0, "isotope": "43Ca", "quadrupole_coupling_size_MHz": 2.19, "highest_NQR_line_MHz": 0.47}, "Ni": {"Vzz_1e21_V_per_m2": -0.52, "asymmetry": 0.0, "isotope": "61Ni", "quadrupole_coupling_size_MHz": 2.04, "highest_NQR_line_MHz": 1.02}, "Ti": {"Vzz_1e21_V_per_m2": 0.86, "asymmetry": 0.0, "Vzz_axis": "along c", "isotope": "49Ti", "quadrupole_coupling_size_MHz": 5.13, "highest_NQR_line_MHz": 1.1}, "O": {"Vzz_1e21_V_per_m2": 11.5, "asymmetry": 0.1, "isotope": "17O", "quadrupole_coupling_size_MHz": 7.14, "highest_NQR_line_MHz": 2.14}}}, "structure": {"cell": {"a": 5.331, "c": 12.808}, "sites": [["Ca", "6c", 0, 0, 0.2479], ["Ni", "3a", 0, 0, 0], ["Ti", "3b", 0, 0, 0.5], ["O", "18f", 0.008, 0.442, 0.7489]], "relaxed_in": "r²SCAN+U (U = 2.4 eV on Ni and 1.4 eV on Ti)", "starting_structure": "a calculated one from the Alexandria database"}, "ground_state": {"method": "r²SCAN+U", "program": "our DFT code", "energy_above_hull_meV_per_atom": 52, "magnetic_order": "none"}, "run_times": {"this_property": ["Our DFT code, r²SCAN+U single point with electric field gradients (10 atoms, 7×7×7 k-mesh): 12 s on 4 vCPUs (AMD EPYC)."]}}